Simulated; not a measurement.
{"formula": "MnCoIrSn", "space_group": "F-43m", "property": "plasma frequency and Fermi velocity", "method": {"name": "r²SCAN", "program": "The DFT code and BoltzTraP2 26.3.1", "known_error": "In our tests on 28 metals, its plasma frequencies missed the measured ones by 13% in the median and were mostly too high, most of all in the magnets Fe and FeSn, at 1.7 and 2.6 times the measured."}, "notes": ["BoltzTraP2 interpolated the bands from 120 irreducible k-points. The sums over the Fermi surface are at 300 K, without spin–orbit coupling. The plasma frequency is Drude's, unscreened. All electrons are taken to have one mean free path λ, which isn't calculated. Correlations that make electrons heavier are left out.", "These are the figures of the magnetic order that is given, and can change much with that order.", "The remaining notes are on the crystal's structure and ground state.", "r²SCAN puts the magnetic metals Cr, Fe and Co too low in energy beside many of their compounds, so one that has been made can seem unstable, most of all where that element is among its competing phases.", "r²SCAN can give a metal moments that are too large, or that the real one lacks, and can choose the wrong order."], "values": {"plasma_frequency_eV": 4.91, "rms_fermi_velocity_1e5_m_per_s": 6.79, "resistivity_times_mean_free_path_1e-16_ohm_m2": 14.7, "spin_polarisation_of_current_percent": 86}, "structure": {"cell": {"a": 6.164}, "sites": [["Mn", "4a", 0, 0, 0], ["Co", "4c", 0.25, 0.25, 0.25], ["Ir", "4d", 0.75, 0.75, 0.75], ["Sn", "4b", 0.5, 0.5, 0.5]], "relaxed_in": "r²SCAN", "starting_structure": "a calculated one from the Open Quantum Materials Database"}, "ground_state": {"method": "r²SCAN", "program": "dft", "energy_above_hull_meV_per_atom": 6, "magnetic_order": "ferromagnetic"}, "notes_on_the_results": {"notes": ["The mean plasma frequency is 4.73 eV for the majority spin and 1.30 eV for the minority spin, which add in squares. In these sums the two spins have 0.22 and 0.07 states per eV and atom, with root-mean-square velocities of 7.47 and 3.74 × 10⁵ m/s. With one relaxation time, the current's spin polarisation is 86%, in favour of the majority spin."]}, "run_times": {"this_property": ["r²SCAN single point with band energies, 3 runs (4 atoms, 15×15×15 k-mesh, spin-polarised): from 27 s (bands at 56 k-points) to 52 s (bands at 120 k-points) on 4 vCPUs (Intel Xeon), summing to 2.0 min.", "BoltzTraP2, band interpolation and Boltzmann transport, 2 runs (4 atoms, 6 bands): 9 s (56 irreducible k-points) and 9 s (120 irreducible k-points) on 4 vCPUs (AMD EPYC).", "Together these used 9.1 vCPU-minutes."]}}